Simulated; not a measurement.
{"formula": "Sr3Rh3Cu8", "space_group": "Immm", "property": "relaxed structure and formation energy", "method": {"name": "r²SCAN", "program": "dft", "known_error": "On alloys and other crystals with few anions or none in our tests, it missed measured formation enthalpies by 0.05 eV per atom and volumes by 1.5% on average. Its competing phases and elements may have used any of our builds. Put on one zero, their energies agreed within 0.13 meV per atom in nine of ten, but about one magnetic run in fifty ended in another state."}, "notes": ["The hull is built from a list of measured and predicted phases of these elements, in the same method. Most of those were relaxed by a learned potential and then loosely by DFT, which in a few left the potential's cell as it was.", "In our tests the cohesive energies of 22 transition metals missed by 0.4 eV per atom on average, and a compound carries its elements' errors in proportion.", "The states at the Fermi level are averaged over about 0.1 eV.", "A label such as Sr1 counts that element's sites, in the structure's order.", "The formation energy is relative to fcc Sr (ferromagnetic in r²SCAN, unlike the real metal; the moments lower that metal by about 8 meV per Sr atom), fcc Rh and fcc Cu.", "Our list of phases has no other structure of this formula, so none was compared."], "structure": {"cell": {"a": 4.185, "b": 10.084, "c": 12.272}, "sites": [["Sr", "2a", 0, 0, 0], ["Sr", "4i", 0, 0, 0.3212], ["Rh", "2d", 0.5, 0, 0.5], ["Rh", "4h", 0, 0.2226, 0.5], ["Cu", "8l", 0, 0.2754, 0.108], ["Cu", "8l", 0, 0.293, 0.3031]], "relaxed_in": "r²SCAN", "before_relaxation": {"source": "a calculated one from the Alexandria database", "space_group": "Immm", "cell": {"a": 4.231, "b": 10.079, "c": 12.445}, "sites": [["Sr", "2a", 0, 0, 0], ["Sr", "4i", 0, 0, 0.319], ["Rh", "2d", 0.5, 0, 0.5], ["Rh", "4h", 0, 0.2183, 0.5], ["Cu", "8l", 0, 0.2751, 0.1094], ["Cu", "8l", 0, 0.2994, 0.305]]}}, "values": {"formation_energy_eV_per_atom": -0.039, "energy_above_hull_meV_per_atom": 124, "cohesive_energy_eV_per_atom": 3.81, "band_gap_eV": 0.0, "states_at_fermi_level_per_eV_per_atom": 0.48, "unenhanced_sommerfeld_coefficient_mJ_per_K2_per_mol_of_atoms": 1.13, "density_g_per_cm3": 6.92, "volume_Å3_per_atom": 18.5, "magnetic_order": "none", "dimensions_of_bonding": 3, "is_polar": false, "nearest_neighbours_Å": {"Cu–Cu": 2.4, "Rh–Cu": 2.48, "Sr–Cu": 2.96}, "neighbours": {"Sr1": "12 Cu (4 at 3.08 and 8 at 3.82 Å), 4 Rh at 3.49 Å and 2 Sr at 3.94 Å", "Sr2": "10 Cu (2 at 2.96, 4 at 3.20 and 4 at 3.33 Å), 4 Rh (2 at 3.03 and 2 at 3.14 Å) and 1 Sr at 3.94 Å [2 more Cu at 3.82 Å]", "Rh1": "4 Cu at 2.62 Å, 4 Sr at 3.03 Å and 4 Rh at 3.07 Å", "Rh2": "6 Cu (4 at 2.48 and 2 at 2.52 Å), 2 Rh at 3.07 Å and 4 Sr (2 at 3.14 and 2 at 3.49 Å)", "Cu1": "4 Cu (1 at 2.40, 2 at 2.46 and 1 at 2.65 Å), 3 Rh (2 at 2.48 and 1 at 2.62 Å) and 3 Sr (1 at 3.08 and 2 at 3.20 Å)", "Cu2": "5 Cu (1 at 2.40, 2 at 2.46 and 2 at 2.61 Å), 1 Rh at 2.52 Å and 5 Sr (1 at 2.96, 2 at 3.33 and 2 at 3.82 Å)"}, "lowest_mixture_of_other_formulas": [{"formula": "SrRhCu4", "space_group": "Cmmm", "share_of_atoms": 0.818, "formation_energy_eV_per_atom": -0.145, "structure_is_from": "our own calculations"}, {"formula": "Sr2RhCu", "space_group": "R3m", "share_of_atoms": 0.104, "formation_energy_eV_per_atom": -0.218, "structure_is_from": "OQMD"}, {"formula": "SrRh2", "space_group": "Fd-3m", "share_of_atoms": 0.078, "formation_energy_eV_per_atom": -0.278, "structure_is_from": "the Materials Project"}], "energy_above_that_mixture_meV_per_atom": 124}, "notes_on_the_results": {"notes": ["DFT reaches this structure both by itself and after a learned potential has taken the relaxation's first steps. No distortion of lower symmetry was looked for, except any that an order of spins or orbitals brings, so the crystal may be unstable against one.", "No lower state came from starting with parallel or opposed spins. The first, coarse run had moments, which died in the relaxation."]}, "run_times": {"relaxation_and_ground_state": ["The learned potential PET-MAD, first guess at the structure, which DFT may not use (14 atoms): 11 s on 4 vCPUs (AMD EPYC).", "r²SCAN single point, 5 runs (14 atoms): from 27 s (144 k-points, light settings) to 36 s (160 k-points, light settings) on 4 vCPUs (Intel Xeon), summing to 2.6 min.", "r²SCAN single point, 9 runs: from 17 s (14 atoms, 375 k-points) to 1.8 min (28 atoms, 72 k-points, spin-polarised, light settings) on 16 vCPUs (Intel Xeon), summing to 7.4 min.", "r²SCAN relaxation, 3 runs (14 atoms): from 13 s (81 k-points, 4 steps) to 61 s (135 k-points, spin-polarised, 7 steps) on 16 vCPUs (Intel Xeon), summing to 1.9 min.", "r²SCAN single point with band energies (14 atoms, 160 k-points, bands at 166 k-points): 24 s on 16 vCPUs (Intel Xeon).", "Together these used 2.8 vCPU-hours."]}}